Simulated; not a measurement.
{"film": "amorphous In–Ga–Zn oxide (In:Ga:Zn = 2:1:3)", "defect": "one H in an oxygen vacancy", "method": "Plane-wave PAW DFT in VASP 6.6.1, with the potentials In_d, Ga_d_GW, Zn, O and H, at 450 eV, in a periodic amorphous cell of about 72 metal atoms, made self-consistent at the one k-point (¼, ¼, ¼). Each run begins with a rough one in PBEsol, which in a charged cell gives a BRMIX warning, as it starts from neutral atoms. Every run is a single point at a structure that r²SCAN relaxed in our DFT code, in a cell that a learned potential had quenched. A defect's structure is a minimum from a search about one site. It needn't be the lowest there, nor its charge the stable one. The cell has one defect for about 100 O, and a uniform background cancels any charge. Its O are matched to the perfect film's by the least movement, which also names any vacant site, and a distance from the defect is from the nearest of that site and its H. r²SCAN and LAK are meta-GGAs, and HSE06 is a screened hybrid. A hyperfine coupling, as ESR or ENDOR sees it, is between the cell's one unpaired electron and a nucleus, with the atoms at rest, scalar relativity and no spin–orbit coupling. It has an isotropic (Fermi contact) part and a dipolar one, and its principal values include both. The core's polarisation is included for O, and left out for the metals. The nuclear g-factors are 5.586 for ¹H, −0.758 for ¹⁷O, 1.231 for ¹¹⁵In, 1.344 for ⁶⁹Ga and 0.350 for ⁶⁷Zn, from PySCF's table. An atom's spin is that within its own sphere, so the atoms' spins add up to less than one, and H's small sphere holds only about 37% of a neutral H atom's. The spread is the share of the atoms over which the spin lies, by the participation ratio of their spins' sizes. The pattern's standard deviation is that in field of all the ESR lines together, resolved splittings included, from the couplings of all the cell's In, Ga and H, taken as those isotopes, over all directions, at a g of 2 and in a much greater field. It isn't one line's width, and where one nucleus gives most of it, ESR may see separate lines. In, Ga and Zn count as bonded to O within 2.65, 2.35 and 2.5 Å, and to H within 2.45, 2.2 and 2.25, and H to O within 1.3.", "film's_making": "The film is modelled by 7 cubic, periodic and stoichiometric cells of 162 atoms, with no surface and no hydrogen of their own. A learned potential cooled each from a melt, at 10 K/ps from 1,900 to 700 K, at no pressure. 3 more of this film's cells were dropped for beginning to crystallise. r²SCAN relaxed the cells to zero pressure, though a cube keeps a shear stress of about 1 GPa, and aged them: it put a vacancy (neutral, and +2) or a proton at each O, or a hydride beside each metal atom, relaxed, undid that and relaxed again, and kept any form that was over 0.04 eV lower with no O–O or metal–metal bond. A wider search can still find lower ones. A sputtered or ALD film isn't made so, and its structure may differ.", "known_errors": "Such a form is almost never the stable one, and many sites have none. Of about 2,100, 99% lay over the mean of the two neighbouring charges in HSE06, and a neutral H atom by 1.7 to 3.2 eV. In eight small radicals in r²SCAN, each element's largest principal values were on average within 3% of those of PySCF with all electrons. In another, whose spin lies in a p orbital of O, r²SCAN's isotropic part there was 50% too large, and HSE06's 4%. At a Zn with spin in its d shell, the core's term that is left out can exceed the isotropic coupling. In six defects' cells in r²SCAN, four k-points moved the largest isotropic coupling by at most 3%, though in three the gap closed, so a larger cell, which wasn't tried, might not hold the electron so. LAK's and HSE06's values are at r²SCAN's structure, and would differ at their own. No second code has repeated a film.", "lab_check": "Against the largest principal values at ten nuclei, of interstitial Zn in ZnSe, H in CaF₂, muonium in MgO and the radicals ZnH, GaO and InO, HSE06's median miss was 5%, with eight within 30%, which passes our bars of 15% and three quarters. r²SCAN's was 5%, and LAK's 6%. But the only Ga and In among them, in GaO and InO, were 46 and 68% too small in HSE06, 30 and 44% in r²SCAN, and 10 and 12% in LAK. We found no measured coupling of a vacancy, or in a film.", "series": "Hyperfine couplings: single H atoms in oxygen vacancies in amorphous In–Ga–Zn oxide (In:Ga:Zn = 2:1:3)", "cell": {"name": "cell 1, site 112", "atoms_with_no_defect": "In24 Ga12 Zn36 O90", "side_Å": 12.56, "film's_density_g/cm³": 6.06}, "charge": "0", "hydrogen_is": "H on metal", "metals_about_the_vacant_site_in_the_perfect_film": "In2GaZn", "about_this_form": ["This form is a separate and much higher structure, and not the next lower charge's form with one electron fewer."], "electrons": "one more than O²⁻, OH⁻, H⁻ and H₂ need", "spin's_spread": {"r²SCAN": 0.06, "LAK": 0.058, "HSE06": 0.051}, "atom_with_the_most_spin_in_its_sphere": {"r²SCAN": "Ga 34", "LAK": "Ga 34", "HSE06": "Ga 34"}, "nuclei,_which_are_any_H_and_the_atoms_with_the_most_spin_or_contact_density": [{"nucleus": "¹H of atom 161", "neighbours_(and_how_many_O_each_metal_has)": "Zn at 1.69 Å (3 O), In at 2.10 Å (4 O); nearest O at 2.75 and 2.83 Å", "spin_in_s,_p_and_d": {"r²SCAN": "0.034 0.001 0.000", "LAK": "0.031 0.001 0.000", "HSE06": "0.032 0.001 0.000"}, "isotropic_coupling_MHz": {"r²SCAN": 131, "LAK": 122, "HSE06": 124}, "principal_values_MHz": {"r²SCAN": [127, 138], "LAK": [117, 119], "HSE06": [119, 120, 131]}}, {"nucleus": "⁶⁹Ga of atom 34", "neighbours": "O at 1.80, 1.85 and 1.89 Å; nearest metal Zn at 2.73 Å", "from_the_defect_Å": 2.25, "in_the_perfect_film": "O at 1.82, 1.89, 1.89, 2.03 and 2.10 Å; nearest metal Zn at 2.88 Å", "moved_from_there_Å": 0.26, "spin_in_s,_p_and_d": {"r²SCAN": "0.052 0.088 0.010", "LAK": "0.054 0.089 0.009", "HSE06": "0.055 0.092 0.011"}, "isotropic_coupling_MHz": {"r²SCAN": 969, "LAK": 1010, "HSE06": 996}, "principal_values_MHz": {"r²SCAN": [909, 912, 1087], "LAK": [944, 947, 1137], "HSE06": [934, 937, 1118]}}, {"nucleus": "¹¹⁵In of atom 3", "neighbours": "O at 2.07, 2.09, 2.16 and 2.51 Å; nearest metal Ga at 2.96 Å", "from_the_defect_Å": 2.2, "in_the_perfect_film": "O at 2.12, 2.13, 2.19, 2.20, 2.27 and 2.35 Å; nearest metal Ga at 3.08 Å", "moved_from_there_Å": 0.62, "spin_in_s,_p_and_d": {"r²SCAN": "0.045 0.063 0.011", "LAK": "0.046 0.071 0.009", "HSE06": "0.053 0.066 0.011"}, "isotropic_coupling_MHz": {"r²SCAN": 1325, "LAK": 1309, "HSE06": 1417}, "principal_values_MHz": {"r²SCAN": [1252, 1258, 1465], "LAK": [1230, 1237, 1460], "HSE06": [1336, 1344, 1571]}}, {"nucleus": "¹⁷O of atom 129", "neighbours_(and_how_many_O_each_metal_has)": "Zn at 1.93 Å (4 O), Ga at 1.96 Å (6 O), In at 2.16 Å (4 O), Ga at 2.24 Å (5 O)", "from_the_defect_Å": 4.01, "in_the_perfect_film": "Ga at 1.89 Å (5 O), Zn at 2.02 Å (4 O), Zn at 2.06 Å (4 O), In at 2.20 Å (6 O)", "moved_from_there_Å": 1.85, "spin_in_s,_p_and_d": {"r²SCAN": "0.003 0.084 0.000", "LAK": "0.004 0.083 0.000", "HSE06": "0.004 0.085 0.000"}, "isotropic_coupling_MHz": {"r²SCAN": -26.3, "HSE06": -25.0}, "principal_values_MHz": {"r²SCAN": [-10.1, -10.2, -58.5], "LAK": [-15.1, -15.3, -60.2], "HSE06": [-8.4, -8.5, -58.2]}}, {"nucleus": "¹⁷O of atom 95", "neighbours_(and_how_many_O_each_metal_has)": "Ga at 1.80 Å (3 O), Zn at 1.97 Å (4 O), In at 2.12 Å (6 O)", "from_the_defect_Å": 2.76, "in_the_perfect_film": "Ga at 1.82 Å (5 O), Zn at 1.98 Å (4 O), In at 2.05 Å (5 O)", "moved_from_there_Å": 0.23, "spin_in_s,_p_and_d": {"r²SCAN": "0.001 0.044 0.000", "LAK": "0.002 0.047 0.000", "HSE06": "0.002 0.041 0.000"}, "isotropic_coupling_MHz": {"r²SCAN": -11.5, "HSE06": -9.8}, "principal_values_MHz": {"r²SCAN": [-2.5, -2.8, -29.2], "LAK": [-5.2, -5.5, -32.0], "HSE06": [-1.3, -1.6, -26.6]}}, {"nucleus": "⁶⁷Zn of atom 54", "neighbours": "O at 1.89, 1.96 and 2.16 Å; H at 1.69 Å; nearest metal Ga at 2.64 Å", "from_the_defect_Å": 1.69, "in_the_perfect_film": "O at 1.87, 1.91 and 1.93 Å; nearest metal Ga at 2.80 Å", "moved_from_there_Å": 0.44, "spin_in_s,_p_and_d": {"r²SCAN": "0.009 0.015 0.007", "LAK": "0.010 0.015 0.006", "HSE06": "0.010 0.015 0.005"}, "isotropic_coupling_MHz": {"r²SCAN": 41.9, "LAK": 40.8, "HSE06": 41.0}, "principal_values_MHz": {"r²SCAN": [37.8, 39.4, 48.6], "LAK": [36.8, 38.2, 47.3], "HSE06": [37.4, 38.4, 47.3]}}, {"nucleus": "⁶⁷Zn of atom 67", "neighbours": "O at 1.92, 1.93, 1.97 and 1.97 Å; nearest metal Ga at 2.93 Å", "from_the_defect_Å": 4.37, "in_the_perfect_film": "O at 1.94, 1.97, 1.97 and 2.02 Å; nearest metal Ga at 2.88 Å", "moved_from_there_Å": 0.26, "spin_in_s,_p_and_d": {"r²SCAN": "-0.003 -0.003 0.004", "LAK": "-0.003 -0.003 0.003", "HSE06": "-0.002 -0.003 0.002"}, "isotropic_coupling_MHz": {"r²SCAN": -10.6, "LAK": -10.7, "HSE06": -9.7}, "principal_values_MHz": {"r²SCAN": [-10.1, -10.5, -11.3], "LAK": [-10.3, -10.6, -11.3], "HSE06": [-9.4, -9.6, -10.2]}}], "ESR_pattern's_standard_deviation_mT": {"whole": {"r²SCAN": 141.8, "LAK": 140.8, "HSE06": 151.3}, "without_the_nucleus_that_adds_most": {"r²SCAN": 39.1, "LAK": 40.7, "HSE06": 40.2}}, "run_times": ["r²SCAN single point with spin, and hyperfine couplings, in VASP (162 atoms): 2,412 s on 16 vCPUs (AMD EPYC).", "LAK single point with spin, and hyperfine couplings, in VASP (162 atoms): 3,853 s on 16 vCPUs (AMD EPYC).", "HSE06 single point with spin, and hyperfine couplings, in VASP (162 atoms): 4,339 s on 32 vCPUs (AMD EPYC)."]}